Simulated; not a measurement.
{"formula": "Cu3SbSe3", "space_group": "Pnma", "property": "relaxed structure and ground state", "method": {"name": "MS2", "program": "VASP 6.6.1", "in_general": "The crystal is relaxed with density functional theory in VASP, a plane-wave PAW code, using MS2, a meta-GGA functional, with spin. DFT starts from a learned potential's guess (PET-MAD or PET-OMat) where that lies near the starting structure, and from the starting structure too where the guess goes far. A few collinear magnetic orders are tried wherever a moment survives, and the relaxation keeps the starting symmetry unless such an order lowers it. All this is at 0 K, for perfectly ordered crystals, without zero-point energy, spin–orbit coupling, a Hubbard U or long-range dispersion forces. VASP gives the energies, forces and stresses, and our own optimiser moves the atoms and the cell, with the stress corrected for the finite cutoff. In our tests, runs on one structure settled in states up to 0.17 eV per atom apart, and volumes were up to 8% too small."}, "structure": {"cell": {"a": 7.977, "b": 10.559, "c": 6.697}, "sites": [["Cu", "4c", 0.2078, 0.25, 0.0396], ["Cu", "8d", 0.1064, 0.0556, 0.2203], ["Sb", "4c", 0.2577, 0.25, 0.6196], ["Se", "4c", 0.0089, 0.25, 0.3622], ["Se", "8d", 0.1554, 0.0554, 0.8454]], "relaxed_in": "MS2", "starting_structure": "a measured one from the Crystallography Open Database", "before_relaxation": {"space_group": "Pnma", "cell": {"a": 7.986, "b": 10.614, "c": 6.837}, "sites": [["Cu", "4c", 0.1912, 0.25, 0.0691], ["Cu", "8d", 0.0913, 0.0427, 0.2554], ["Sb", "4c", 0.2511, 0.25, 0.6115], ["Se", "4c", 0.006, 0.25, 0.3643], ["Se", "8d", 0.1611, 0.0658, 0.8447]]}}, "values": {"volume_Å3_per_atom": 20.15, "density_g_per_cm3": 6.47, "formation_energy_eV_per_atom": -0.077, "band_gap_eV": 0.5, "least_direct_gap_eV": 0.64, "magnetic_order": "none"}, "measured": ["Measured at an unlisted temperature: a = 7.986 Å, b = 10.614 Å and c = 6.837 Å (Pfitzner, Zeitschrift für anorganische und allgemeine Chemie 621, 685, 1995; COD 1536567). The relaxed volume is 2.7% smaller. In the measured cell, the relaxed fractional coordinates put the farthest atom 0.30 Å from its measured place. One Sb atom's nearest Cu in the measured crystal lies at 3.16 Å, and in the relaxed one those two lie 2.84 Å apart. One Cu atom's 2 nearest Cu in the measured crystal lie at a mean of 2.66 Å, and in the relaxed one the same atoms lie at a mean of 2.52 Å. Either the calculation or the measurement may be at fault, since published coordinates are often much less sure than the cell."], "notes_on_the_results": {"notes": ["Relaxed Cu₃SbSe₃: space group Pnma, 28 atoms in the primitive cell, 20.15 Å³ per atom, 6.47 g/cm³", "Neighbours: Cu1 has 4 Se (2 at 2.47, 1 at 2.49 and 1 at 2.68 Å), 2 Cu at 2.52 Å and 1 Sb at 2.84 Å [CuSe₄ tetrahedron]. Cu2 has 4 Se at 2.38 to 2.54 Å and 1 Cu at 2.52 Å [CuSe₄, with angles of 87 to 123°]. Sb has 3 Se (1 at 2.63 and 2 at 2.68 Å) and 1 Cu at 2.84 Å [SbSe₃, with angles of 98 and 100°]. Se1 has 4 Cu (2 at 2.39, 1 at 2.49 and 1 at 2.68 Å) and 1 Sb at 2.63 Å. Se2 has 4 Cu at 2.38 to 2.54 Å and 1 Sb at 2.68 Å.", "DFT ends in this structure both from the starting structure and from a learned potential's guess.", "Formation energy: −0.077 eV per atom, from fcc Cu (space group Fm-3m), rhombohedral Sb (space group R-3m) and trigonal Se (space group P3_121).", "Magnetism: no moments survive from a start with parallel spins.", "Band gap (MS2): 0.50 eV, indirect, from Γ to a point near k = (0, 0.25, 0.29). The least direct gap is 0.64 eV, at a point near k = (0.2, 0, 0). Here k is in the reciprocal axes of the conventional cell."]}, "run_times": {"this_calculation": ["The learned potential PET-MAD, first guess at the structure, which DFT may not use (28 atoms): 16 s on 4 vCPUs (AMD EPYC).", "VASP, MS2 single point, 5 runs (28 atoms): from 12 min (12 k-points, spin-polarised, light settings) to 21 min (64 k-points) on 16 vCPUs, summing to 80 min.", "The learned potential PET-OMat, finite-difference Hessian to precondition DFT's relaxation, 2 runs (28 atoms): 12 to 13 s each on 4 vCPUs (Intel Xeon).", "VASP, MS2 relaxation, 2 runs (28 atoms): 49 min (24 k-points, 6 steps) and 53 min (12 k-points, 8 steps) on 16 vCPUs (AMD EPYC).", "VASP, MS2 single point with band energies (28 atoms, 36 k-points, bands at 138 k-points): 65 min on 16 vCPUs (Intel Xeon).", "Together these used 66 vCPU-hours."]}}